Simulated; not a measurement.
{"formula": "ScTiRh2", "space_group": "P4/mmm", "property": "orbital make-up of the electronic states", "method": {"name": "r²SCAN, with Löwdin's projections of the states", "program": "our DFT code", "known_error": "In our tests on 61 crystals, our DFT code and VASP agreed within 0.05 eV on a centre and 1 point on a share nine times in ten, but another choice of orbitals often changes a share by 10 to 60% of itself, and typically moves a centre by 0.1 eV, or by 0.3 for an early metal's d and 0.7 for a metal's p."}, "notes": ["Our DFT code projects the states on free atoms' orbitals, made orthogonal by Löwdin's method, and our own script averages over energy, so counts and shares are approximate.", "A shell's centre is the mean energy of the middle 80% of its filled states, over all its element's atoms, and its marks are the means around their 10% and 90% points. Its count includes its share of the bonds, so a formally empty shell has one too.", "Energies are from the Fermi level, and states are counted down to −12 eV, or −17 for Sc 3d and Ti 3d. A shell may have gaps between its marks, so its centre is a mean and needn't be a level. Weight in a distant band can pull a mark far out, and the centre too.", "Densities of states are of both spins, and are converged to about 5%, except beside narrow peaks and in dips. Those at the Fermi level are averaged over about 0.1 eV, so beside a steep edge they take in its tail.", "The rest of the states lies in shells that aren't named, such as most elements' outer s, or in no orbital, as between the atoms. Most metals' empty p shells aren't projected on, so their neighbours' counts and shares take in part of that weight.", "The d shell of Sc is wide enough to take in part of the neighbours' states, so its weight in the filled states and at the Fermi level can be too high."], "structure": {"cell": {"a": 4.501, "c": 3.083}, "sites": [["Sc", "1a", 0, 0, 0], ["Ti", "1c", 0.5, 0.5, 0], ["Rh", "2e", 0, 0.5, 0.5]], "relaxed_in": "r²SCAN", "starting_structure": "a calculated one from the Alexandria database"}, "values": {"filled_shells": {"Sc 3d": {"electrons_per_atom": 1.8, "centre_eV": -3.1, "lower_mark_eV": -4.7, "upper_mark_eV": -0.9}, "Ti 3d": {"electrons_per_atom": 2.7, "centre_eV": -2.68, "lower_mark_eV": -4.6, "upper_mark_eV": -0.3}, "Rh 4d": {"electrons_per_atom": 8.4, "centre_eV": -3.34, "lower_mark_eV": -4.6, "upper_mark_eV": -1.9}}, "states_at_the_fermi_level_per_eV_per_atom": 0.93, "mean_states_per_eV_per_atom_in_ranges_from_the_fermi_level": {"−1.5 to 0 eV": 0.4, "−0.3 to 0 eV": 0.68, "0 to 0.3 eV": 1.18, "0 to 1.5 eV": 1.41}, "shares_at_the_fermi_level_percent": {"Ti 3d": 41, "Rh 4d": 36, "Sc 3d": 10, "the rest": 12}, "states_at_the_fermi_level_per_eV_per_atom_of_its_element": {"Sc 3d": 0.39, "Ti 3d": 1.53, "Rh 4d": 0.68}}, "ground_state": {"method": "r²SCAN", "program": "our DFT code", "energy_above_hull_meV_per_atom": 47, "magnetic_order": "none"}, "notes_on_the_results": {"notes": ["Within 1.5 eV of the Fermi level the density of states, per eV and atom and averaged over about 0.1 eV, is highest (1.91) at +0.85 eV. Within 1.5 eV of the Fermi level it is lowest (0.22) at −0.80 eV."]}, "run_times": {"this_property": ["Our DFT code, r²SCAN single point with density of states (4 atoms, 768 k-points, 4,725-point k-mesh for the density of states): 30 s on 4 vCPUs (Intel Xeon)."]}}